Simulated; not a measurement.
{"formula": "Sn3AsSe2", "space_group": "C2/c", "property": "orbital make-up of the electronic states", "method": {"name": "r²SCAN+rVV10, with Löwdin's projections of the states", "program": "our DFT code", "known_error": "In our tests on 61 crystals, our DFT code and VASP agreed within 0.05 eV on a centre and 1 point on a share nine times in ten, but another choice of orbitals often changes a share by 10 to 60% of itself, and typically moves a centre by 0.1 eV, or by 0.3 for an early metal's d and 0.7 for a metal's p."}, "notes": ["Our DFT code projects the states on free atoms' orbitals, made orthogonal by Löwdin's method, and our own script averages over energy, so counts and shares are approximate.", "A shell's centre is the mean energy of the middle 80% of its filled states, over all its element's atoms, and its marks are the means around their 10% and 90% points. Its count includes its share of the bonds, so a formally empty shell has one too.", "Energies are from the Fermi level, and states are counted down to −17 eV. A shell may have gaps between its marks, so its centre is a mean and needn't be a level. Weight in a distant band can pull a mark far out, and the centre too.", "Densities of states are of both spins, and are converged to about 5%, except beside narrow peaks and in dips. Those at the Fermi level are averaged over about 0.1 eV, so beside a steep edge they take in its tail.", "The rest of the states lies in shells that aren't named, such as most elements' outer s, or in no orbital, as between the atoms.", "These states are calculated without spin–orbit coupling, which would split Se 4p and Sn 5p."], "values": {"filled_shells": {"Sn 5s": {"electrons_per_atom": 1.8, "centre_eV": -6.21, "lower_mark_eV": -9.7, "upper_mark_eV": -0.9}, "Sn 5p": {"electrons_per_atom": 1.9, "centre_eV": null, "lower_mark_eV": null, "upper_mark_eV": -1.0}, "As 4s": {"electrons_per_atom": 1.6, "centre_eV": -10.83, "lower_mark_eV": -11.9, "upper_mark_eV": -5.5}, "As 4p": {"electrons_per_atom": 3.6, "centre_eV": -3.18, "lower_mark_eV": -7.5, "upper_mark_eV": -0.7}, "Se 4p": {"electrons_per_atom": 4.5, "centre_eV": -3.41, "lower_mark_eV": -6.8, "upper_mark_eV": -1.2}}, "states_at_the_fermi_level_per_eV_per_atom": 0.37, "mean_states_per_eV_per_atom_in_ranges_from_the_fermi_level": {"−1.5 to 0 eV": 0.4, "−0.3 to 0 eV": 0.43, "0 to 0.3 eV": 0.32, "0 to 1.5 eV": 0.21}, "shares_at_the_fermi_level_percent": {"Sn 5p": 26, "Se 4p": 23, "Sn 5s": 23, "As 4p": 22, "As 4s": 1, "the rest": 4}, "states_at_the_fermi_level_per_eV_per_atom_of_its_element": {"Sn 5s": 0.17, "Sn 5p": 0.19, "As 4s": 0.033, "As 4p": 0.48, "Se 4p": 0.26}}, "structure": {"cell": {"a": 7.287, "b": 12.53, "c": 7.122, "beta": 109.51}, "sites": [["Sn", "4c", 0.25, 0.25, 0], ["Sn", "8f", 0.2339, 0.0782, 0.4954], ["As", "4e", 0, 0.9155, 0.25], ["Se", "4e", 0, 0.2463, 0.25], ["Se", "4e", 0, 0.5857, 0.25]], "relaxed_in": "r²SCAN+rVV10", "starting_structure": "a calculated one from the Alexandria database"}, "ground_state": {"method": "r²SCAN+rVV10", "program": "our DFT code", "energy_above_hull_meV_per_atom": 56, "magnetic_order": "none"}, "notes_on_the_results": {"notes": ["Part of Sn 5p lies far down, among the s bands, which pull its lower mark down to −12.5 eV, and can pull its centre too, which comes out at −4.27 eV, so neither is given as a value.", "Within 1.5 eV of the Fermi level the density of states, per eV and atom and averaged over about 0.1 eV, is highest (0.53) at −0.40 eV. Within 1.5 eV of the Fermi level it is lowest (0.032) at +0.80 eV."]}, "run_times": {"this_property": ["Our DFT code, r²SCAN+rVV10 single point with density of states (12 atoms, 6×6×6 k-mesh, 1,210-point k-mesh for the density of states): 2.5 min on 16 vCPUs (Intel Xeon)."]}}